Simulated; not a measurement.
{"property": "adsorption energy", "adsorbate": "Cl", "adsorbate_name": "chlorine atom", "adsorbate_formula": "Cl", "surface": "Co(0001), with a full layer of H in fcc hollows", "series": ["Adsorption of single atoms on Co(0001), with a full layer of H in fcc hollows, changing the element"], "definition": "The energy of the slab with one adsorbate, less those of the relaxed clean slab and the free adsorbate, so that a negative one means binding. It has no zero-point, thermal or spin–orbit term.", "method": "Plane-wave PAW DFT, with a dipole correction and Gaussian smearing of 0.2 eV, extrapolated to none. r²SCAN+rVV10 relaxed the slabs at a cutoff of 570 eV with a shifted 2×2 mesh, and their energies are single points with a shifted 3×3 mesh. rev-vdW-DF2, vdW-DF2 and RPBE each relaxed the lowest structure and its references again, with no search of its own (so a looser form may be lower in it) and with the slab scaled to its own lattice, at 510 eV (570 for vdW-DF2). The free adsorbate is in a box, at Γ with 0.01 eV of smearing. The DFT code's cutoffs are the middle of a smooth edge, and its single points have its search for lower electronic states. Its runs with the adsorbate are spin-polarised, with a free moment.", "slab": "The slab was cut from the bulk crystal, with 4 atomic layers. The lowest 2 are held at the bulk's places. Its cell has 64 Co and 16 H, and one adsorbate on one side, which is 1.19 per nm².", "search": "The learned potential PET-MAD with D3 and another learned potential proposed poses from 128 starts and 8 further moves. DFT took a few steps in 6 trials, and went on to relax 2. The search didn't look for reactions with the surface or for sites beneath it, which may lie lower. Starts were put in contact, so a barrier may lie between the gas and a structure here.", "known_errors": "This sort of face wasn't checked against measurements. On others r²SCAN+rVV10 mostly bound small adsorbates too strongly, with mean errors of 23% for atoms, radicals and CO on bare metals, 31% for other molecules there and 41% on bare conducting compounds. Against the RPA on its own structures, on Cu, Ru, Mo and TiN, r²SCAN+rVV10 bound molecules more strongly by 0.42 eV on average (44%, in 38 cases), and atoms and radicals by 0.45 eV (12%, in 17). rev-vdW-DF2 did so by 21% and 13%. In 70 random cases, two searches that were at least as thorough as this one differed by over 0.05 eV in five (by up to 1.2 eV, or about 50%), and in a sixth only one of them found a minimum with the molecule whole. So a lower structure is missed in a few per cent or more. In 25 cases, 1.3 to 2 times the area moved the energy by 0.02 eV on average (1%), and 0.19 at most. On ten metallic faces two more held layers moved CO's and O's energies by 0.06 eV on average (2%), and by 0.13 at most.", "adsorption_energy_eV": {"r²SCAN+rVV10": -2.56, "rev-vdW-DF2": -2.42, "vdW-DF2": -1.86, "RPBE": -1.94}, "the_same_from_half_of_Cl2_eV": {"r²SCAN+rVV10": -1.25, "rev-vdW-DF2": -1.01, "vdW-DF2": -0.72, "RPBE": -0.64}, "in_r²SCAN+rVV10": {"geometry": {"about": "A bond here is a distance within 0.4 Å of the sum of two covalent radii, or 0.3 Å with H.", "binding": "It is bonded to 3 Co of the surface, in a hollow with an atom of the next layer beneath it. Within the slab 3 Co–H bonds formed.", "bonds_to_the_surface": {"adsorbate Cl to surface Co (which had 3 H among its neighbours)": {"ang": [2.4, 2.4, 2.41], "bond_index_ICOBI": [0.21, 0.21, 0.2]}}, "height_of_its_lowest_Cl_over_the_outermost_Co_ang": 2.05, "largest_move_in_the_slab_but_for_H_ang": {"Co": 0.13}, "shortest_distance_to_its_periodic_images_ang": 9.85}, "parts_of_the_energy_eV": {"straining_the_slab": 0.93, "joining_the_two_in_those_shapes": -3.49}, "rVV10's_term_within_the_whole_eV": -0.19, "bader_charges_e": {"net_on_the_adsorbate's_atoms": -0.54, "at_its_closest_bonds_before_and_after": {"surface Co (which had 3 H among its neighbours)": [0.28, 0.39]}}, "work_function_clean_and_covered_eV": [4.83, 5.05], "d_band_centre_of_the_clean_site_from_the_fermi_level_eV": {"Co": -2.04}, "moments_muB": {"free_adsorbate": 1.0, "clean_slab": 113.7, "slab_with_the_adsorbate": 113.02, "of_which_on_the_adsorbate_by_hirshfeld": 0.14, "sum_of_the_slab's_atoms'_sizes_clean_and_covered": [113.7, 112.9]}, "vibrations": {"about": "Harmonic and unscaled. The slab is fixed but for atoms bonded to the adsorbate (unless 6.5 or more times as heavy as their partner), so some modes are partly the slab's. The zero-point change is with all of it fixed. The adsorbed list has only modes with over 12% of their kinetic energy on the adsorbate. Modes against the surface are rough, and those under 100 cm⁻¹ aren't listed.", "adsorbed_per_cm": [296], "change_of_zero_point_energy_on_adsorption_eV": 0.03}, "other_relaxed_structures": [{"binding": "It is bonded to 1 Co of the surface.", "closest_bonds": ["adsorbate Cl to surface Co (which had 3 H among its neighbours), 2.39 Å"], "energy_from_the_same_zero_eV": -1.9}], "structure": {"about": "In Å, from the slab's nearest atom, with z along the outward normal.", "cell_ang": [[9.853, 0.0, 0.0], [-4.927, 8.533, 0.0], [0.0, 0.0, 24.0]], "adsorbate": ["Cl -1.24 -0.72 1.93"], "nearest_atoms_of_the_slab": ["Co 0.00 0.00 0.00", "Co -1.24 -2.15 0.00", "Co -2.48 0.00 -0.02", "H 0.01 1.48 0.77", "H -2.52 -2.90 0.77", "H 1.29 -0.74 0.76", "H -2.48 1.48 0.76", "H -3.76 -0.74 0.76", "H 0.04 -2.90 0.76", "H -1.23 -0.72 -1.05", "Co -1.24 2.18 -0.17", "Co -3.75 -2.17 -0.17", "Co 1.28 -2.17 -0.17"]}}, "as_the_other_functionals_relaxed_it": {"rev-vdW-DF2": {"lattice_longer_by_percent": 0.4, "bond_from_its_Cl_to_Co_ang": 2.38}, "vdW-DF2": {"lattice_longer_by_percent": 3.6, "bond_from_its_Cl_to_Co_ang": 2.51}, "RPBE": {"lattice_longer_by_percent": 2.0, "bond_from_its_Cl_to_Co_ang": 2.44}}, "orbital_levels_from_the_vacuum_eV": {"about": "An empty level within 1.2 eV of the vacuum is left out.", "r²SCAN+rVV10": {"free_adsorbate": {"highest_filled": -8.41, "lowest_empty": -7.13}}}, "runs_below": "They are those on the slab with its adsorbate, and any that ran out of memory. The references' had like inputs, and are left out with their warnings. The first steps were stopped after six on purpose, which the DFT code can call a failure.", "run_times": ["relaxations with a learned potential, and not DFT (81 atoms): 15 s on one shared H100.", "search for poses with the learned potential PET-MAD-S 1.6.0 and D3 (81 atoms): 346 s on 16 vCPUs (Intel Xeon).", "r²SCAN+rVV10 first steps from several poses in the DFT code, 2 runs (81 atoms): 553 to 1,176 s each on 8 vCPUs (AMD EPYC).", "r²SCAN+rVV10 forces at displaced structures, for vibrations, in the DFT code (81 atoms): 3,515 s on 8 vCPUs (Intel Xeon).", "r²SCAN+rVV10 single point, 2 runs (81 atoms): 782 to 1,717 s each on 16 vCPUs (Intel Xeon).", "rev-vdW-DF2 relaxation (81 atoms): 138 s on 8 vCPUs (AMD EPYC).", "rev-vdW-DF2 single point (81 atoms): 230 s on 16 vCPUs (Intel Xeon).", "vdW-DF2 relaxation (81 atoms): 315 s on 8 vCPUs (Intel Xeon).", "vdW-DF2 single point (81 atoms): 168 s on 16 vCPUs (AMD EPYC).", "RPBE relaxation (81 atoms): 214 s on 8 vCPUs (Intel Xeon).", "RPBE single point (81 atoms): 118 s on 16 vCPUs (AMD EPYC)."]}